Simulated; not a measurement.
{"material": "amorphous SiO₂/largely crystalline HfO₂ with an oxide layer of 50% Ge and 50% Li, at 3.6×10¹⁴ cations/cm²", "family": "thinner and thicker dipole layers between amorphous silica and largely crystalline hafnia", "design": {"dopant": "Li", "codopant": "Ge", "share": 50, "cations": 4}, "added_cations_1e14_per_cm2": {"Ge": 1.81, "Li": 1.81}, "method": "Learned potentials made this structure. NEP89 quenched the two films, and PET-MAD relaxed them, and then, with every mass set to 25 u, melted the middle of the stack at 5000 K, held it at 3200 K for 4.5 ps, cooled it to 1400 K in 9 ps and then to 100 K, and relaxed it. r²SCAN at 500 eV (PAW, Γ point, dipole correction) then relaxed it for up to 12 steps, towards 0.12 eV/Å. Atoms tagged 0 stayed where the potentials put them, and those tagged 2 moved as one body. The undoped stacks' and crystalline oxides' values were calculated beforehand in the DFT code, with the same PAW files. A threshold shift is the vacuum step of a blank, which is the same stack with a layer of HfO₂, less this stack's. The blank's layer has as many cations as this one. What HSE06 adds to the blank is taken from a blank with eight. No cell was tested for whether bonds still join the silica to the hafnia.", "check_against_measurements": "At this dose the method failed its check. With La, Al and Y, mean shifts from the blank were 0.165 V off, where predicting no shift gives 0.166, though the three came out in the measured order. From the stack with no layer, which wasn't the check's zero, they were 0.05 V off. The measured values were interpolated or scaled from other doses, and the other elements and quantities are unchecked at this one. No measured shift was compared for Ge. No measured shift was compared for Li.", "limits": "There is no silicon channel, gate metal or fixed charge, and the layer was put at the interface by hand. The potentials have no explicit long-range electrostatics. PET-MAD's energies favour large dipoles more than r²SCAN's do, so it probably exaggerates differences between layers. The slab's free faces can set its gap. The melt's height is fixed by an assumed volume for each oxide, which the added thickness mostly repeats.", "note": "This is one small glass. Its step scatters from glass to glass by 0.6 to 1.2 V, depending on the layer, so only the mean of many is a prediction. A state's shares are as the DFT code divides it among the atoms, and another division would give other shares.", "zero_of_the_shifts": "The blank only adds HfO₂ to HfO₂, which should shift nothing, yet its vacuum step lies 0.21 ± 0.05 V from that of the stack with no layer, for an unknown cause. So the zero of these shifts is unsure by about that much, and those from the blank were mostly more negative than the measured ones.", "threshold_shift_of_all_cells_V": {"mean": -0.476, "standard_error": 0.076, "cells": 126, "mean_from_the_stack_with_no_layer": -0.257}, "r2SCAN": {"vacuum_step_hafnia_less_silica_eV": -0.103, "slab_gap_eV": 4.325, "highest_filled_state_shares": {"Si": 0.0, "O": 0.95, "Hf": 0.05, "Ge": 0.0, "Li": 0.0}, "lowest_empty_state_shares": {"Si": 0.2, "O": 0.62, "Hf": 0.13, "Ge": 0.03, "Li": 0.01}, "threshold_shift_V": -1.498, "largest_force_left_eV_per_angstrom": 0.068, "dopants": {"Ge": {"effective_coordination_number": 3.95, "oxygen_bond_angstrom": 1.77, "share_of_its_oxygens_on_Si": 0.0, "share_of_its_oxygens_on_Hf": 1.0}, "Li": {"effective_coordination_number": 3.2, "oxygen_bond_angstrom": 2.001, "share_of_its_oxygens_on_Si": 0.71, "share_of_its_oxygens_on_Hf": 0.71}}, "Si_O_Si_bridges": 43, "oxygens_on_one_Si": 11, "O_O_bonds": 0}, "structure_from_the_learned_potentials": {"cell_angstrom": [10.5, 10.5, 27.0], "elements": "Si Si O O Si O O Si O Si Si Si O O O O Si Si O O O O Si O O O O O Si O Si O O O O O Si O Si O Si O O O O O O O O O Si O Si Si Si Si O Si O O O O O Si Si O O O O O O Si O O O O O O Hf O O O O O Hf O O Hf O Hf O O Hf O O O Hf Hf O Hf Hf O O Hf O O O O Hf Hf O Hf Hf Hf O O O O Hf O O O O O O O Hf O Hf Hf O O Hf O O O O Hf Hf Hf O Hf O O Ge Li O O O Li Ge O O", "tags": "100111101110010111010010101001011010100111000111111010001110000100111010112212212112222221111121121222211212222121211112221111112122212121211122111111111", "positions_angstrom": [[5.4, 3.463, 13.296], [10.06, 7.42, 6.106], [2.42, 7.739, 7.245], [3.73, 8.046, 9.553], [9.378, 9.934, 13.393], [0.241, 3.307, 9.106], [6.46, 5.512, 10.157], [6.4, 3.985, 6.653], [6.398, 0.579, 10.763], [2.627, 2.224, 14.505], [9.6, 2.629, 10.084], [7.18, 6.887, 5.8], [9.618, 8.591, 7.158], [6.465, 2.441, 12.59], [2.889, 2.609, 8.169], [0.781, 9.457, 9.693], [1.598, 2.027, 11.635], [7.727, 4.863, 9.387], [6.654, 5.325, 5.71], [8.493, 6.002, 12.277], [2.307, 5.9, 5.449], [6.117, 7.909, 5.07], [3.514, 4.535, 11.164], [0.992, 3.598, 6.643], [4.219, 4.165, 9.769], [8.722, 7.001, 5.24], [10.288, 7.544, 11.093], [6.251, 1.048, 8.217], [8.091, 9.01, 7.523], [4.814, 4.613, 12.206], [3.432, 8.661, 8.095], [2.08, 1.062, 10.39], [2.386, 3.458, 11.497], [0.709, 1.144, 8.09], [7.46, 7.794, 11.016], [4.889, 4.062, 7.222], [8.832, 6.903, 10.936], [2.571, 5.163, 7.923], [4.986, 8.916, 5.694], [2.209, 8.456, 11.696], [1.606, 0.202, 9.08], [0.09, 9.892, 12.259], [0.806, 8.001, 5.202], [0.138, 6.085, 6.867], [6.625, 2.439, 6.072], [8.408, 3.695, 10.292], [8.718, 1.335, 9.541], [5.421, 6.364, 16.222], [1.998, 1.452, 13.076], [8.828, 6.096, 9.497], [3.381, 7.529, 11.067], [2.778, 10.134, 8.088], [0.699, 8.862, 11.209], [1.266, 2.675, 7.978], [3.678, 4.028, 8.289], [6.469, 0.862, 6.592], [2.843, 5.997, 11.074], [6.672, 0.806, 12.366], [10.466, 2.268, 11.433], [7.447, 4.266, 7.852], [7.717, 10.283, 6.536], [4.834, 8.659, 7.301], [3.55, 8.438, 5.008], [7.283, 0.564, 9.421], [1.484, 5.181, 6.698], [7.299, 7.582, 7.286], [5.466, 2.386, 16.267], [7.69, 9.502, 9.004], [8.105, 0.11, 12.583], [5.354, 0.035, 5.667], [4.76, 7.557, 11.87], [2.321, 7.546, 5.63], [2.89, 2.965, 16.13], [6.181, 4.399, 14.322], [3.65, 4.333, 21.941], [6.096, 7.827, 21.989], [9.258, 8.423, 13.961], [6.416, 6.075, 20.177], [7.532, 0.827, 20.456], [6.715, 7.184, 13.954], [3.695, 6.072, 19.98], [0.292, 6.335, 15.447], [2.516, 7.749, 18.383], [8.949, 9.575, 19.98], [7.533, 4.326, 20.463], [8.903, 7.827, 21.937], [3.649, 0.828, 21.932], [2.284, 7.824, 20.458], [6.091, 0.822, 21.982], [9.024, 6.34, 14.368], [6.797, 9.268, 15.923], [0.045, 2.406, 16.674], [3.294, 9.549, 17.73], [8.026, 5.898, 16.084], [8.897, 0.829, 21.933], [4.967, 8.226, 17.97], [9.77, 2.592, 14.802], [10.197, 6.075, 21.566], [3.172, 0.75, 15.158], [2.284, 4.326, 20.463], [4.949, 9.573, 21.56], [6.414, 2.577, 20.174], [1.169, 9.576, 20.178], [6.366, 6.419, 12.093], [4.066, 2.76, 13.832], [6.095, 4.322, 21.992], [10.182, 4.554, 17.805], [8.943, 2.58, 19.98], [4.946, 6.074, 21.568], [2.281, 0.827, 20.461], [3.694, 2.583, 19.982], [8.96, 6.205, 17.874], [7.536, 7.825, 20.462], [4.099, 6.341, 17.87], [1.165, 6.074, 20.171], [2.644, 0.882, 18.321], [4.965, 4.43, 17.786], [7.632, 7.799, 18.359], [6.471, 4.295, 16.339], [8.901, 4.333, 21.938], [3.697, 9.573, 19.976], [1.164, 2.576, 20.171], [5.665, 0.202, 13.45], [5.005, 0.215, 17.448], [2.427, 4.05, 18.314], [4.412, 8.921, 15.209], [8.933, 2.691, 17.853], [1.916, 8.943, 16.218], [10.196, 9.574, 21.567], [1.329, 4.245, 16.608], [0.846, 7.823, 21.988], [0.84, 0.827, 21.99], [4.946, 2.575, 21.567], [7.652, 4.301, 18.256], [0.844, 4.323, 21.988], [8.076, 2.899, 16.046], [3.653, 7.826, 21.931], [3.919, 2.572, 17.79], [10.195, 2.576, 21.565], [6.714, 9.547, 17.894], [1.252, 3.24, 14.572], [5.134, 0.488, 15.335], [6.42, 9.574, 20.169], [8.943, 6.077, 19.98], [5.809, 7.849, 15.315], [2.617, 9.496, 14.538], [9.73, 0.643, 14.41], [7.727, 0.841, 18.281], [10.405, 7.511, 17.755], [6.498, 7.643, 9.372], [1.225, 7.399, 16.63], [2.489, 6.05, 16.581], [9.362, 4.396, 14.141]]}, "structure_after_r2SCAN": {"cell_angstrom": [10.5, 10.5, 27.0], "elements": "Si Si O O Si O O Si O Si Si Si O O O O Si Si O O O O Si O O O O O Si O Si O O O O O Si O Si O Si O O O O O O O O O Si O Si Si Si Si O Si O O O O O Si Si O O O O O O Si O O O O O O Hf O O O O O Hf O O Hf O Hf O O Hf O O O Hf Hf O Hf Hf O O Hf O O O O Hf Hf O Hf Hf Hf O O O O Hf O O O O O O O Hf O Hf Hf O O Hf O O O O Hf Hf Hf O Hf O O Ge Li O O O Li Ge O O", "tags": "100111101110010111010010101001011010100111000111111010001110000100111010112212212112222221111121121222211212222121211112221111112122212121211122111111111", "positions_angstrom": [[5.333, 3.349, 13.279], [10.06, 7.42, 6.106], [2.42, 7.739, 7.245], [3.723, 8.007, 9.532], [9.285, 9.848, 13.265], [0.221, 3.299, 9.09], [6.429, 5.479, 10.11], [6.4, 3.985, 6.653], [6.307, 0.494, 10.7], [2.654, 1.977, 14.497], [9.586, 2.608, 10.075], [7.18, 6.887, 5.8], [9.618, 8.591, 7.158], [6.33, 2.354, 12.466], [2.889, 2.609, 8.169], [0.779, 9.428, 9.653], [1.585, 1.982, 11.622], [7.719, 4.838, 9.379], [6.654, 5.325, 5.71], [8.471, 5.893, 12.186], [2.307, 5.9, 5.449], [6.117, 7.909, 5.07], [3.492, 4.497, 11.176], [0.992, 3.598, 6.643], [4.202, 4.146, 9.775], [8.722, 7.001, 5.24], [10.286, 7.488, 11.02], [6.251, 1.048, 8.217], [8.091, 9.01, 7.523], [4.788, 4.567, 12.226], [3.432, 8.661, 8.095], [2.086, 1.042, 10.369], [2.37, 3.415, 11.5], [0.709, 1.144, 8.09], [7.452, 7.752, 10.99], [4.889, 4.062, 7.222], [8.825, 6.86, 10.907], [2.571, 5.163, 7.923], [4.986, 8.916, 5.694], [2.192, 8.417, 11.656], [1.597, 0.189, 9.07], [0.058, 9.834, 12.199], [0.806, 8.001, 5.202], [0.138, 6.085, 6.867], [6.625, 2.439, 6.072], [8.4, 3.678, 10.283], [8.692, 1.322, 9.533], [5.366, 6.028, 16.206], [1.958, 1.352, 13.037], [8.798, 6.081, 9.45], [3.369, 7.491, 11.046], [2.778, 10.134, 8.088], [0.684, 8.811, 11.162], [1.266, 2.675, 7.978], [3.678, 4.028, 8.289], [6.469, 0.862, 6.592], [2.83, 5.96, 11.062], [6.639, 0.746, 12.285], [10.462, 2.229, 11.403], [7.447, 4.266, 7.852], [7.717, 10.283, 6.536], [4.834, 8.659, 7.301], [3.55, 8.438, 5.008], [7.266, 0.538, 9.416], [1.484, 5.181, 6.698], [7.299, 7.582, 7.286], [5.532, 2.021, 16.222], [7.693, 9.486, 8.999], [8.13, 0.165, 12.398], [5.354, 0.035, 5.667], [4.747, 7.522, 11.851], [2.321, 7.546, 5.63], [2.926, 2.483, 16.207], [6.19, 4.149, 14.342], [3.721, 3.973, 21.947], [6.166, 7.468, 21.994], [9.016, 8.346, 13.737], [6.486, 5.716, 20.182], [7.603, 0.468, 20.462], [6.693, 6.872, 13.954], [3.765, 5.712, 19.986], [0.326, 6.522, 14.906], [2.562, 7.367, 18.414], [9.02, 9.215, 19.986], [7.603, 3.967, 20.468], [8.974, 7.468, 21.943], [3.72, 0.468, 21.938], [2.354, 7.465, 20.464], [6.161, 0.463, 21.987], [8.98, 6.163, 14.266], [6.777, 8.932, 15.932], [0.04, 2.028, 16.696], [3.284, 9.183, 17.799], [8.064, 5.633, 16.056], [8.967, 0.47, 21.939], [4.963, 7.875, 17.91], [9.781, 2.416, 14.793], [10.268, 5.715, 21.571], [3.254, 0.455, 14.95], [2.354, 3.967, 20.468], [5.019, 9.214, 21.566], [6.485, 2.218, 20.18], [1.24, 9.216, 20.184], [6.335, 6.371, 12.032], [3.985, 2.706, 13.828], [6.165, 3.963, 21.998], [10.191, 4.217, 17.753], [9.013, 2.221, 19.986], [5.016, 5.714, 21.574], [2.351, 0.468, 20.467], [3.764, 2.224, 19.988], [8.944, 5.852, 17.874], [7.606, 7.465, 20.468], [4.022, 5.953, 17.839], [1.235, 5.715, 20.177], [2.672, 0.535, 18.345], [4.991, 4.065, 17.737], [7.663, 7.469, 18.358], [6.505, 3.991, 16.321], [8.972, 3.973, 21.944], [3.767, 9.213, 19.982], [1.234, 2.216, 20.177], [5.75, 0.064, 13.418], [4.975, -0.101, 17.438], [2.556, 3.748, 18.351], [4.441, 8.6, 15.066], [8.927, 2.31, 17.844], [2.003, 8.614, 16.224], [10.266, 9.215, 21.573], [1.395, 3.773, 16.754], [0.916, 7.464, 21.994], [0.91, 0.468, 21.996], [5.016, 2.216, 21.573], [7.683, 3.963, 18.257], [0.914, 3.964, 21.994], [8.114, 2.636, 16.029], [3.723, 7.466, 21.936], [4.062, 2.141, 17.789], [10.265, 2.216, 21.571], [6.697, 9.185, 17.91], [1.291, 3.013, 14.688], [5.176, 0.124, 15.295], [6.49, 9.214, 20.174], [9.013, 5.718, 19.986], [5.791, 7.514, 15.33], [2.663, 9.191, 14.535], [9.649, 0.498, 14.348], [7.734, 0.492, 18.27], [10.416, 7.06, 17.515], [6.537, 7.583, 9.326], [1.182, 7.081, 16.334], [2.347, 5.672, 16.504], [9.36, 4.211, 14.091]]}, "run_times": ["melt and quench of 2 cells with the learned potential PET-MAD, 64 runs (153 atoms): 1,897 to 5,195 s each on 4 vCPUs (AMD EPYC, Intel Xeon).", "r²SCAN relaxation, 127 runs (153 atoms): 91 to 842 s each on 16 vCPUs (AMD EPYC, Intel Xeon).", "HSE06 single point, 4 runs (153 atoms): 380 to 517 s each on 16 vCPUs (AMD EPYC)."]}